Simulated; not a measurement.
{"formula": "Rb2PtBr2Cl4", "space_group": "I4/mmm", "property": "refractive index and optical absorption", "method": {"name": "r²SCAN+rVV10 by independent particles, moved to HSE06's gap, without excitons, local fields, phonons or spin–orbit coupling", "program": "dft", "known_error": "In our tests on 54 crystals with direct gaps over 1.2 eV, it missed the refractive index measured below the gap by 3% on average, while Abbe numbers were about a quarter too high, and absorption near the edge was often only half the measured."}, "notes": ["If p, d or f levels of Pt form a band edge, spin–orbit coupling mixes them, which can brighten a weak or forbidden transition, though not one that parity forbids, and can shrink the spread between polarisations.", "If this gap lies between the filled and the empty d levels of Pt, excitations within that shell can absorb light far below it.", "The onsets share the error of HSE06's gap. We have no test on such crystals, and in our tests on nine compounds of Pd, Pt or Ir without moments, none an oxide, fluoride or chloride, HSE06 missed the measured gap by 0.3 eV on average, either way.", "Coordinates of k are in the reciprocal axes of the conventional cell.", "The remaining notes are on the crystal's structure and ground state.", "In our tests on compounds of Rh, Ir, Pd, Pt or Au with oxygen or a halogen, the gap in r²SCAN+rVV10 was typically 30 to 50% narrower than HSE06's, which may itself be too wide.", "With spin–orbit coupling a gap in r²SCAN+rVV10 is usually too narrow, so it needn't be nearer the real one than the gap without."], "caution": "Some of these results are doubtful; see the notes after them.", "structure": {"cell": {"a": 7.132, "c": 9.87}, "sites": [["Rb", "4d", 0, 0.5, 0.25], ["Pt", "2a", 0, 0, 0], ["Br", "4e", 0, 0, 0.2511], ["Cl", "8h", 0.2314, 0.2314, 0]], "relaxed_in": "r²SCAN+rVV10", "starting_structure": "a calculated one from the Alexandria database"}, "values": {"refractive_index_at_long_wavelengths": 1.98, "electronic_permittivity": 3.92, "refractive_index_at_589_nm": 2.08, "refractive_index_at_589_nm_by_polarisation": {"across c": 2.02, "along c": 2.2}, "birefringence_at_long_wavelengths": 0.126, "birefringence_at_589_nm": 0.18, "abbe_number": null, "onset_of_direct_absorption_at_1_per_μm_eV": 3.25, "onset_above_band_gap_eV": 0.74, "onset_of_direct_absorption_at_10_per_μm_eV": 3.47, "direct_absorption_at_589_nm_per_μm": 0, "efficiency_of_an_ideal_solar_cell_0.5_μm_thick_by_direct_absorption_percent": 2.8}, "ground_state": {"method": "r²SCAN+rVV10", "program": "dft", "energy_above_hull_meV_per_atom": 4, "magnetic_order": "none"}, "notes_on_the_results": {"notes": ["Every transition is moved up by 0.98 eV, which makes the least direct gap 2.66 eV, as in HSE06. The band gap in HSE06 is 2.50 eV, and without phonons nothing is absorbed between the two.", "The transition across r²SCAN+rVV10's least direct gap, at the zone-boundary point k = (0, 0, 1), is forbidden or nearly so: its Kane energy 2|p|²/m is under 0.01 eV. The first transition at that point whose mean Kane energy is 1 eV or more lies 1.49 eV higher.", "Direct absorption that is under 1 per μm, but can still matter in a thick piece, begins at the least direct gap of 2.66 eV.", "Some polarisation reaches 1 per μm at 3.10 eV, and at 3.29 eV all of them do, a spread of 0.19 eV. By axis, it is first reached at 3.29 eV across c and 3.10 eV along c.", "Up to 10 eV, the mean ε₂, smoothed by 0.1 eV, has peaks of 4.3 at 4.2 eV and 3.9 at 6.1 eV.", "The mean index rises by 0.0929 from 656 to 486 nm, for an Abbe number of 11.6, which doesn't count, since the crystal absorbs at or near those wavelengths.", "Sunlight (AM1.5G) offers 6.2 mA/cm² above the band gap of 2.50 eV, of which a film 500 nm thick on a mirror, with no reflection at its front, absorbs 1.4 by direct transitions. With only the radiative loss of a perfect absorber with that gap, a film's efficiency would be 2.8%.", "Spin–orbit coupling, which is left out, narrows the least direct gap by 0.18 eV, and may move the onsets by as much."]}, "run_times": {"this_property": ["HSE06 single point with band energies (9 atoms, 75 k-points, bands at 5 k-points): 17 s on 16 vCPUs (Intel Xeon).", "r²SCAN+rVV10 single point with independent-particle optics (9 atoms, 75 k-points, 90 bands, k·p interpolation between the k-points): 50 s on 4 vCPUs (Intel Xeon).", "r²SCAN+rVV10 single point with independent-particle optics (9 atoms, 75 k-points, 1 k-point for the optics, 22 empty bands): 31 s on 4 vCPUs (Intel Xeon).", "Together these used 9.9 vCPU-minutes."]}}